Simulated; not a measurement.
{"formula": "CsZnBe2F8", "space_group": "R-3", "property": "relaxed structure and formation energy", "method": {"name": "r²SCAN", "program": "dft", "known_error": "On oxides and halides in our tests, it missed measured formation enthalpies by 0.07 eV per atom and volumes by 1% on average. Its competing phases and elements may have used any of our builds. Put on one zero, their energies agreed within 0.13 meV per atom in nine of ten, but about one magnetic run in fifty ended in another state."}, "notes": ["A learned potential took the relaxation's first steps, and DFT finished it. No distortion of lower symmetry was looked for, except any that an order of spins or orbitals brings, so the crystal may be unstable against one.", "The hull is built from a list of measured and predicted phases of these elements, in the same method. Most of those were relaxed by a learned potential and then loosely by DFT, which in a few left the potential's cell as it was.", "A label such as F1 counts that element's sites, in the structure's order.", "The formation energy is relative to bcc Cs, hcp Zn, hcp Be and F₂ molecules.", "Our list of phases has no other structure of this formula, so none was compared.", "By the formula's charges, its anions' p bands have holes, which r²SCAN tends to spread too far. A real crystal would probably trap those, on single anions or between two, and so have a wider gap.", "r²SCAN can choose the wrong magnetic order, or give one to a crystal that really has none."], "caution": "Some of these results are doubtful; see the notes after them.", "values": {"formation_energy_eV_per_atom": -2.896, "energy_above_hull_meV_per_atom": 60, "cohesive_energy_eV_per_atom": 4.3, "band_gap_eV": 0.08, "gap_is_direct": false, "least_direct_gap_eV": 0.1, "density_g_per_cm3": 3.55, "volume_Å3_per_atom": 14.37, "magnetic_order": "ferromagnetic", "kind_of_order_is_decided_in_this_method": false, "net_moment_μB_per_formula_unit": 1.0, "dimensions_of_bonding": 3, "is_polar": false, "nearest_neighbours_Å": {"Be–F": 1.52, "Zn–F": 1.96, "Cs–F": 3.01}, "neighbours": {"Cs": "12 F (6 at 3.01 and 6 at 3.49 Å)", "Zn": "6 F at 1.96 Å [ZnF₆ octahedron]", "Be": "4 F (1 at 1.52 and 3 at 1.56 Å) [BeF₄ tetrahedron]", "F1": "1 Be at 1.52 Å and 3 Cs at 3.01 Å", "F2": "1 Be at 1.56 Å, 1 Zn at 1.96 Å and 1 Cs at 3.49 Å"}, "shortest_distances_of_other_pairs_Å": {"Zn–Be": 3.28, "Cs–Be": 3.77}, "lowest_mixture_of_other_formulas": [{"formula": "CsZn2F6", "space_group": "Fd-3m", "share_of_atoms": 0.375, "formation_energy_eV_per_atom": -2.483, "structure_is_by_analogy": true}, {"formula": "CsBe2F5", "space_group": "P4_132", "share_of_atoms": 0.333, "formation_energy_eV_per_atom": -3.444, "structure_is_from": "the Materials Project"}, {"formula": "BeF2", "space_group": "P3_121", "share_of_atoms": 0.25, "formation_energy_eV_per_atom": -3.503, "structure_is_from": "the Materials Project"}, {"formula": "F2", "space_group": "C2/c", "share_of_atoms": 0.042, "formation_energy_eV_per_atom": -0.048, "structure_is_from": "the Materials Project"}], "energy_above_that_mixture_meV_per_atom": 60}, "structure": {"cell": {"a": 4.951, "c": 24.377}, "sites": [["Cs", "3a", 0, 0, 0], ["Zn", "3b", 0, 0, 0.5], ["Be", "6c", 0, 0, 0.2324], ["F", "6c", 0, 0, 0.2946], ["F", "18f", 0.0125, 0.3914, 0.8801]], "relaxed_in": "r²SCAN", "before_relaxation": {"source": "a calculated one from the Alexandria database", "space_group": "R-3", "cell": {"a": 5.118, "c": 24.067}, "sites": [["Cs", "3a", 0, 0, 0], ["Zn", "3b", 0, 0, 0.5], ["Be", "6c", 0, 0, 0.2335], ["F", "6c", 0, 0, 0.2979], ["F", "18f", 0.0153, 0.4052, 0.882]]}}, "notes_on_the_results": {"notes": ["Through its 6 F, Zn shares corners with 6 Be. Through its 4 F, Be shares corners with 3 Zn. That count leaves out Cs.", "The magnetic order is undecided, since the lowest states are too close to rank with confidence.", "A distortion to a lower symmetry strains the crystal by up to 1.8% and shifts atoms by up to 0.07 Å, which is averaged out in the structure that is given. Before that averaging, Zn has 6 F (2 at 1.90, 2 at 1.95 and 2 at 2.01 Å).", "The band gap is indirect, from the zone-boundary point k = (0, 0, 1.5) to a point near k = (0.27, 0.2, 0.44). Both edges of the gap belong to the minority spin. The least direct gap within one spin lies at a point near k = (0.36, −0.14, 0.24). Here k is in the reciprocal axes of the conventional cell."]}, "run_times": {"relaxation_and_ground_state": ["The learned potential PET-MAD, first guess at the structure, which DFT may not use (12 atoms): 11 s on 4 vCPUs (AMD EPYC).", "r²SCAN single point, 7 runs (12 atoms): from 10 s (64 k-points, spin-polarised) to 30 s (64 k-points, spin-polarised, light settings) on 4 vCPUs (Intel Xeon), summing to 2.2 min.", "r²SCAN single point, 9 runs (spin-polarised): from 9 s (12 atoms, 256 k-points, light settings) to 89 s (48 atoms, 64 k-points, light settings) on 16 vCPUs (Intel Xeon), summing to 4.9 min.", "r²SCAN relaxation, 5 runs (spin-polarised): from 25 s (12 atoms, 256 k-points, 7 steps) to 9.2 min (48 atoms, 160 k-points, 11 steps) on 16 vCPUs (Intel Xeon), summing to 19 min.", "r²SCAN single point with band energies, 3 runs (12 atoms, 500 k-points, spin-polarised): from 18 s (bands at 15 k-points) to 66 s (bands at 688 k-points) on 16 vCPUs, summing to 2.0 min.", "Together these used 7.1 vCPU-hours."]}}